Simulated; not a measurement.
{"formula": "Sr2Zn3AlGe4", "space_group": "P-4m2", "property": "Bader charges", "method": {"name": "r²SCAN, with Bader's analysis of the density", "program": "our DFT code", "known_error": "In our tests on over 100 crystals, our DFT code's and VASP's mean charges of an element differed by 0.01 e in the median, and by about 0.3 e at most, in perchlorates, where our DFT code's match a calculation with all the electrons."}, "notes": ["Sites are numbered by element in the order of the structure's list, and are given only where an element's atoms differ by 0.05 e or more.", "A Bader charge is not an oxidation state: in a salt it's usually smaller, and in an alloy it also counts how the atoms share the space.", "Our own script averages the atoms' charges, and gives any maximum of the density on a bond between two like atoms of a non-metal or metalloid to those atoms.", "Electrons between the atoms, as in an electride, count as an atom's unless the density has a maximum there."], "structure": {"cell": {"a": 4.426, "c": 10.496}, "sites": [["Sr", "2g", 0, 0.5, 0.2576], ["Zn", "1a", 0, 0, 0], ["Zn", "2g", 0, 0.5, 0.6279], ["Al", "1b", 0.5, 0.5, 0], ["Ge", "1c", 0.5, 0.5, 0.5], ["Ge", "1d", 0, 0, 0.5], ["Ge", "2g", 0, 0.5, 0.8664]], "relaxed_in": "r²SCAN", "starting_structure": "a calculated one from the Alexandria database"}, "values": {"mean_charges_e": {"Sr": 1.39, "Zn": 0.05, "Al": 1.43, "Ge": -1.09}, "charges_of_unlike_sites_e": {"Zn1": 0.11, "Zn2": 0.02, "Ge1": -0.62, "Ge2": -0.62, "Ge3": -1.57}, "mean_basin_volumes_Å3": {"Sr": 19.1, "Zn": 16.8, "Al": 11.4, "Ge": 26.5}}, "ground_state": {"method": "r²SCAN", "program": "our DFT code", "energy_above_hull_meV_per_atom": 27, "magnetic_order": "none"}, "run_times": {"this_property": ["Our DFT code, r²SCAN single point with Bader charges (10 atoms, 432 k-points): 38 s on 4 vCPUs (AMD EPYC)."]}}